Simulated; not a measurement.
{"formula": "MnPaCl6", "space_group": "P-31m", "property": "Bader charges", "method": {"name": "r²SCAN+U+rVV10 (U = 1.7 eV on Mn), with Bader's analysis of the density", "program": "our DFT code", "known_error": "In our tests on over 100 crystals, our DFT code's and VASP's mean charges of an element differed by 0.01 e in the median, and by about 0.3 e at most, in perchlorates, where our DFT code's match a calculation with all the electrons."}, "notes": ["A Bader charge is not an oxidation state: in a salt it's usually smaller, and in an alloy it also counts how the atoms share the space.", "Our own script averages the atoms' charges, and gives any maximum of the density on a bond between two like atoms of a non-metal or metalloid to those atoms.", "The values leave out spin–orbit coupling.", "The remaining notes are on the crystal's structure and ground state.", "Few compounds of Pa have been made, so a missing competing phase is likelier than usual.", "A partly filled 5f shell has several states in r²SCAN, and a calculation can end in one that is up to 0.1 eV per atom above the lowest, with another gap and another ranking of the magnetic orders.", "r²SCAN puts the filled 5f levels of protactinium too high and the empty ones too low, so the real gap may be much wider than r²SCAN's, as it was by 1.5 to 2 eV in our tests of three dioxides.", "With spin–orbit coupling a gap in r²SCAN+U+rVV10 is usually too narrow, so it needn't be nearer the real one than the gap without.", "r²SCAN+U+rVV10 can choose the wrong magnetic order, or give one to a crystal that really has none."], "caution": "The crystal's structure or ground state is in some doubt; see the notes after the results.", "values": {"mean_charges_e": {"Mn": 1.43, "Pa": 2.47, "Cl": -0.65}, "mean_basin_volumes_Å3": {"Mn": 11.4, "Pa": 19.7, "Cl": 32.3}}, "structure": {"cell": {"a": 6.289, "c": 6.66}, "sites": [["Mn", "1a", 0, 0, 0], ["Pa", "1b", 0, 0, 0.5], ["Cl", "6k", 0.3189, 0, 0.239]], "relaxed_in": "r²SCAN+U+rVV10 (U = 1.7 eV on Mn)", "starting_structure": "a calculated one from the Alexandria database"}, "ground_state": {"method": "r²SCAN+U+rVV10", "program": "our DFT code", "energy_above_hull_meV_per_atom": 88, "magnetic_order": "ferrimagnetic", "kind_of_order_is_decided_in_this_method": false}, "notes_on_the_results": {"notes": ["The remaining notes are on the crystal's structure and ground state.", "The crystal's relaxation began in space group C2/m with 8 atoms in the primitive cell, and ended within 0.03 Å of the higher symmetry of space group P-31m.", "The ground state's moments on protactinium are the spins alone, without the orbital moments that spin–orbit coupling brings. The real moments on protactinium, and their order, may be quite different, or they may vanish.", "The magnetic order is undecided, since the lowest states are too close to rank with confidence."]}, "run_times": {"this_property": ["Our DFT code, r²SCAN+U+rVV10 single point with Bader charges (8 atoms, 180 k-points, spin-polarised): 52 s on 16 vCPUs (Intel Xeon)."]}}